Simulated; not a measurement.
{"formula": "V4SiSe4S4", "space_group": "F-43m", "property": "a calculation that gave no result", "of": {"calculation": "the phonons' Boltzmann equation", "settings": {"functional": "r2SCAN", "temperature": 300, "grain": 100}}, "method": {"name": "the phonons' Boltzmann equation, for the crystal as relaxed in r²SCAN", "program": "dft"}, "notes": ["The remaining notes are on the crystal's structure and ground state.", "r²SCAN can choose the wrong magnetic order, or give one to a crystal that really has none."], "caution": "The crystal's structure or ground state is in some doubt; see the notes after the results.", "structure": {"cell": {"a": 10.074}, "sites": [["V", "16e", 0.3971, 0.3971, 0.3971], ["Si", "4a", 0, 0, 0], ["Se", "16e", 0.1323, 0.1323, 0.1323], ["S", "16e", 0.6234, 0.6234, 0.6234]], "relaxed_in": "r²SCAN", "starting_structure": "a calculated one, made by putting other elements into a structure from the Materials Project or the Crystallography Open Database and relaxing it with the learned potential PET-OMat"}, "ground_state": {"method": "r²SCAN", "program": "dft", "energy_above_hull_meV_per_atom": 25, "magnetic_order": "antiferromagnetic", "kind_of_order_is_decided_in_this_method": false}, "notes_on_the_results": {"notes": ["The conductivity isn't settled, since in 2 of the first 2 pairs of displaced supercells the electrons settled with other magnetic moments than the crystal's at rest.", "The remaining notes are on the crystal's structure and ground state.", "The magnetic order is undecided, since the states that were compared may fill their orbitals differently.", "In its magnetic order, a distortion strains the crystal by up to 0.9% and shifts atoms by up to 0.02 Å, which is averaged out in the structure that is given.", "Calculated moments can open a gap as narrow as this crystal's in one that is really a metal, as r²SCAN's do in TaSe₂, though a real gap may also be wider."]}, "run_times": {"this_calculation": ["Drawing of randomly displaced supercells: 2 s on 4 vCPUs (AMD EPYC).", "r²SCAN single point, 4 runs (spin-polarised): from 2.8 min (78 atoms, 18 k-points) to 7.5 min (130 atoms, 12 k-points) on 16 vCPUs (AMD EPYC), summing to 19 min.", "Together these used 4.9 vCPU-hours."]}}